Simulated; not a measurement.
{"formula": "Ti8Co2Bi", "space_group": "C2/m", "property": "electric field gradients and quadrupole couplings", "method": {"name": "r²SCAN", "program": "dft", "known_error": "In our tests on 74 crystals, none a known magnet or with a U, 83 quadrupole couplings lay typically 10% from the measured ones, but small ones can be far off, and in four salts with nearly degenerate d orbitals Fe's Mössbauer splittings were mostly 1.6 to 3 times too large."}, "notes": ["The gradients are for atoms at rest. Vzz is the tensor's principal value of largest size. A coupling is the size of eQVzz/h, for the isotope's tabulated quadrupole moment Q (Stone, IAEA, INDC(NDS)-0833, 2021, and for Bi arXiv:2503.19488). A site's number counts its element's sites in the structure's order. The gradients are calculated with harder PAW data than usual, which can change the gradients at elements other than Bi by about a tenth.", "Spin–orbit coupling is left out, which can move the gradients at and beside Bi. In our tests it moved some heavy elements' by next to nothing, and Bi's in Bi₂Se₃ by over half.", "The gradients are those of the magnetic state, whose order, uneven filling of the orbitals or slight distortion can give a site a gradient or an asymmetry that the structure's symmetry forbids. Where it makes a site's atoms differ, the largest is given. An NQR line leaves out the hyperfine field of that order, which would split it.", "The remaining notes are on the crystal's structure and ground state.", "r²SCAN puts the magnetic metals Cr, Fe and Co too low in energy beside many of their compounds, so one that has been made can seem unstable, most of all where that element is among its competing phases.", "r²SCAN can give a metal moments that are too large, or that the real one lacks, and can choose the wrong order."], "caution": "Some of these results are doubtful; see the notes after them.", "values": {"sites": {"Ti1": {"Vzz_1e21_V_per_m2": 3.61, "asymmetry": 0.84, "isotope": "49Ti", "quadrupole_coupling_size_MHz": 21.5, "highest_NQR_line_MHz": 4.26}, "Ti2": {"Vzz_1e21_V_per_m2": -3.62, "asymmetry": 0.43, "isotope": "49Ti", "quadrupole_coupling_size_MHz": 21.6, "highest_NQR_line_MHz": 4.54}, "Ti3": {"Vzz_1e21_V_per_m2": -6.18, "asymmetry": 0.12, "isotope": "49Ti", "quadrupole_coupling_size_MHz": 36.9, "highest_NQR_line_MHz": 7.9}, "Ti4": {"Vzz_1e21_V_per_m2": -2.34, "asymmetry": 0.65, "isotope": "49Ti", "quadrupole_coupling_size_MHz": 14.0, "highest_NQR_line_MHz": 2.86}, "Co": {"Vzz_1e21_V_per_m2": 4.36, "asymmetry": 0.25, "isotope": "59Co", "quadrupole_coupling_size_MHz": 44.3, "highest_NQR_line_MHz": 9.44}, "Bi": {"Vzz_1e21_V_per_m2": -17.8, "asymmetry": 0.48, "Vzz_axis": "at 40° to its shortest bond (to Ti)", "isotope": "209Bi", "quadrupole_coupling_size_MHz": 182, "highest_NQR_line_MHz": 29.7}}}, "structure": {"cell": {"a": 14.573, "b": 4.124, "c": 6.903, "beta": 118.11}, "sites": [["Ti", "4i", 0.0927, 0, 0.4752], ["Ti", "4i", 0.1872, 0, 0.9519], ["Ti", "4i", 0.3119, 0, 0.7073], ["Ti", "4i", 0.4489, 0, 0.2692], ["Co", "4i", 0.31, 0, 0.356], ["Bi", "2a", 0, 0, 0]], "relaxed_in": "r²SCAN", "starting_structure": "a calculated one from the Alexandria database"}, "ground_state": {"method": "r²SCAN", "program": "dft", "energy_above_hull_meV_per_atom": 53, "magnetic_order": "antiferromagnetic", "kind_of_order_is_decided_in_this_method": false}, "notes_on_the_results": {"notes": ["By Löwdin's projections, Bi's p orbital along the axis of Vzz holds 1.34 electrons, and the two across it 1.33 each on average. These counts move charge from anions to cations, so they compare only between sites with like neighbours, and to about 0.03 electron. In our tests an imbalance of under 0.2 electron followed the gradient poorly.", "At Ti1, Ti2, Ti3, Ti4 and Co, a coarser mesh of k-points may change the gradient by up to a quarter, or by 0.04 × 10²¹ V/m² where it is small.", "Where the asymmetry is near 1, Vzz's sign and axis say little.", "The remaining notes are on the crystal's structure and ground state.", "The magnetic order is undecided, since the lowest states are too close to rank with confidence."]}, "run_times": {"this_property": ["r²SCAN single point with electric field gradients (22 atoms, 625 k-points, spin-polarised, 800 eV cutoff): 4.0 min on 32 vCPUs (AMD EPYC).", "r²SCAN single point with electric field gradients (22 atoms, 240 k-points, spin-polarised, 800 eV cutoff): 2.9 min on 16 vCPUs (AMD EPYC).", "r²SCAN single point (22 atoms, 240 k-points, spin-polarised): 2.0 min on 16 vCPUs (AMD EPYC).", "Together these used 3.5 vCPU-hours."]}}